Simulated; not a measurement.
{"material": "amorphous SiO₂/largely crystalline HfO₂ with an oxide layer of 50% In and 50% Li, at 3.6×10¹⁴ cations/cm²", "family": "thinner and thicker dipole layers between amorphous silica and largely crystalline hafnia", "design": {"dopant": "Li", "codopant": "In", "share": 50, "cations": 4}, "added_cations_1e14_per_cm2": {"In": 1.81, "Li": 1.81}, "method": "Learned potentials made this structure. NEP89 quenched the two films, and PET-MAD relaxed them, and then, with every mass set to 25 u, melted the middle of the stack at 5000 K, held it at 3200 K for 4.5 ps, cooled it to 1400 K in 9 ps and then to 100 K, and relaxed it. r²SCAN at 500 eV (PAW, Γ point, dipole correction) then relaxed it for up to 12 steps, towards 0.12 eV/Å. Atoms tagged 0 stayed where the potentials put them, and those tagged 2 moved as one body. The undoped stacks' and crystalline oxides' values were calculated beforehand in the DFT code, with the same PAW files. A threshold shift is the vacuum step of a blank, which is the same stack with a layer of HfO₂, less this stack's. The blank's layer has as many cations as this one. What HSE06 adds to the blank is taken from a blank with eight. No cell was tested for whether bonds still join the silica to the hafnia.", "check_against_measurements": "At this dose the method failed its check. With La, Al and Y, mean shifts from the blank were 0.165 V off, where predicting no shift gives 0.166, though the three came out in the measured order. From the stack with no layer, which wasn't the check's zero, they were 0.05 V off. The measured values were interpolated or scaled from other doses, and the other elements and quantities are unchecked at this one. No measured shift was compared for In. No measured shift was compared for Li.", "limits": "There is no silicon channel, gate metal or fixed charge, and the layer was put at the interface by hand. The potentials have no explicit long-range electrostatics. PET-MAD's energies favour large dipoles more than r²SCAN's do, so it probably exaggerates differences between layers. The slab's free faces can set its gap. The melt's height is fixed by an assumed volume for each oxide, which the added thickness mostly repeats.", "note": "This is one small glass. Its step scatters from glass to glass by 0.6 to 1.2 V, depending on the layer, so only the mean of many is a prediction. A state's shares are as the DFT code divides it among the atoms, and another division would give other shares.", "zero_of_the_shifts": "The blank only adds HfO₂ to HfO₂, which should shift nothing, yet its vacuum step lies 0.21 ± 0.05 V from that of the stack with no layer, for an unknown cause. So the zero of these shifts is unsure by about that much, and those from the blank were mostly more negative than the measured ones.", "threshold_shift_of_all_cells_V": {"mean": -0.477, "standard_error": 0.083, "cells": 128, "mean_from_the_stack_with_no_layer": -0.264}, "r2SCAN": {"vacuum_step_hafnia_less_silica_eV": -1.365, "slab_gap_eV": 4.303, "highest_filled_state_shares": {"Si": 0.03, "O": 0.95, "Hf": 0.01, "In": 0.01, "Li": 0.0}, "lowest_empty_state_shares": {"Si": 0.04, "O": 0.52, "Hf": 0.24, "In": 0.19, "Li": 0.01}, "threshold_shift_V": 0.028, "largest_force_left_eV_per_angstrom": 0.091, "dopants": {"In": {"effective_coordination_number": 5.0, "oxygen_bond_angstrom": 2.154, "share_of_its_oxygens_on_Si": 0.6, "share_of_its_oxygens_on_Hf": 0.5}, "Li": {"effective_coordination_number": 3.18, "oxygen_bond_angstrom": 2.024, "share_of_its_oxygens_on_Si": 0.75, "share_of_its_oxygens_on_Hf": 0.38}}, "Si_O_Si_bridges": 42, "oxygens_on_one_Si": 12, "O_O_bonds": 0}, "structure_from_the_learned_potentials": {"cell_angstrom": [10.5, 10.5, 27.0], "elements": "Si O O O O Si Si O O O Si O Si O O Si Si O Si Si O O O O O O O Si O O Si O O O O O O O Si O Si Si O O Si O Si O O O O Si O O O O Si O O O Si O O Si O O Si O O Si Si Si O O O O Hf O O Hf Hf O O O O O Hf O O O O O Hf O O O Hf O O O O O O Hf O O Hf Hf Hf O O O O O Hf O O Hf Hf Hf O O Hf O O Hf O O O O Hf Hf O O Hf O Hf O Hf Hf O Hf Hf O O In O Li In O O Li", "tags": "11111010010010001101010101001101001111001001101010010010000111100101101111211121121112111212112221221111212212122111111222222121212211222212222211111111", "positions_angstrom": [[7.215, 2.837, 12.202], [7.873, 8.88, 12.247], [2.416, 9.154, 11.231], [7.889, 8.429, 14.721], [8.205, 4.057, 12.607], [1.683, 9.349, 5.727], [9.182, 6.822, 9.377], [3.358, 4.165, 8.323], [4.925, 0.256, 5.485], [8.497, 8.143, 9.947], [9.61, 0.079, 5.912], [5.833, 0.377, 7.952], [4.114, 2.737, 11.28], [0.012, 7.313, 8.604], [5.95, 8.423, 5.155], [5.747, 9.278, 8.222], [8.71, 1.9, 9.751], [0.276, 4.426, 12.127], [7.364, 8.308, 6.0], [7.094, 1.931, 14.931], [2.105, 6.207, 7.571], [10.248, 4.474, 14.502], [8.967, 1.576, 5.734], [5.892, 6.072, 10.577], [4.511, 8.769, 7.276], [5.447, 8.664, 9.68], [7.072, 8.589, 7.583], [4.584, 9.181, 5.682], [8.766, 0.296, 10.193], [3.408, 4.142, 11.581], [1.116, 0.447, 8.032], [5.677, 3.35, 11.937], [8.209, 4.13, 6.424], [3.106, 8.949, 5.004], [6.456, 6.867, 13.272], [2.199, 7.302, 13.204], [7.528, 2.35, 10.724], [3.982, 1.461, 12.258], [8.014, 2.541, 6.656], [8.266, 6.064, 8.324], [7.891, 7.566, 13.349], [0.682, 6.831, 7.199], [0.907, 7.991, 6.121], [10.342, 9.256, 11.497], [4.882, 7.251, 10.29], [1.533, 2.036, 8.017], [8.823, 9.339, 10.978], [8.243, 2.182, 8.228], [1.392, 4.901, 9.743], [2.145, 10.183, 7.039], [6.48, 2.259, 6.248], [1.149, 10.151, 11.167], [10.131, 0.107, 7.469], [10.202, 5.732, 6.543], [7.192, 1.634, 13.316], [7.892, 6.78, 5.83], [8.597, 5.654, 6.774], [3.987, 2.076, 7.057], [8.492, 9.428, 5.592], [9.494, 5.637, 10.42], [0.064, 4.415, 10.505], [3.55, 6.649, 9.588], [9.983, 2.931, 10.047], [5.31, 1.259, 6.689], [0.48, 10.253, 5.033], [3.737, 2.165, 9.759], [3.064, 2.584, 8.255], [1.134, 0.116, 9.614], [4.405, 7.726, 11.827], [2.675, 5.5, 8.89], [3.081, 8.436, 12.49], [9.525, 4.892, 13.134], [8.802, 5.692, 16.402], [1.995, 7.981, 16.33], [1.911, 9.366, 20.182], [6.931, 2.592, 17.935], [8.758, 6.961, 17.917], [9.104, 6.481, 13.152], [8.91, 9.366, 20.181], [3.656, 9.23, 16.673], [2.119, 6.679, 17.918], [3.662, 9.04, 21.995], [9.237, 8.71, 17.229], [0.206, 5.825, 18.196], [3.636, 9.437, 13.656], [1.907, 1.394, 19.981], [0.129, 4.487, 16.427], [0.15, 0.588, 18.233], [3.598, 5.416, 18.374], [5.41, 4.115, 20.181], [9.256, 3.307, 17.394], [8.911, 4.118, 20.184], [5.277, 6.551, 17.781], [3.67, 0.098, 18.311], [3.66, 1.347, 21.935], [0.159, 6.6, 21.945], [3.662, 10.479, 20.464], [5.497, 4.925, 16.528], [7.161, 6.598, 21.94], [1.912, 4.118, 20.179], [2.043, 5.404, 16.184], [5.575, 1.967, 15.555], [1.215, 2.901, 16.822], [5.418, 1.263, 17.68], [0.163, 3.788, 21.994], [7.279, 0.098, 18.311], [5.41, 7.894, 21.571], [0.16, 10.481, 20.465], [7.38, 4.233, 16.851], [7.159, 3.788, 21.996], [1.303, 0.708, 12.393], [0.16, 9.042, 21.994], [8.908, 1.394, 19.984], [3.819, 2.506, 17.485], [2.023, 1.385, 17.656], [4.531, 7.449, 15.899], [3.734, 7.962, 18.262], [8.831, 1.436, 17.886], [2.956, 6.689, 14.926], [8.91, 7.894, 21.571], [8.912, 6.646, 19.987], [3.662, 6.598, 21.943], [5.41, 2.643, 21.57], [5.408, 1.393, 19.984], [0.16, 1.348, 21.937], [7.518, 9.346, 16.408], [7.159, 9.04, 21.995], [6.867, 7.801, 17.523], [5.408, 6.641, 19.987], [2.523, 0.33, 15.922], [8.911, 2.643, 21.57], [1.91, 7.895, 21.574], [7.642, 3.422, 15.071], [7.151, 5.542, 18.44], [0.161, 5.233, 20.472], [5.412, 9.365, 20.178], [3.661, 5.232, 20.469], [7.161, 1.347, 21.941], [2.765, 0.926, 13.736], [7.161, 5.23, 20.469], [1.909, 6.646, 19.99], [1.911, 2.643, 21.566], [7.162, 10.481, 20.467], [3.66, 3.789, 21.994], [3.979, 5.169, 14.136], [5.176, 5.398, 12.427], [5.508, 10.039, 16.459], [2.159, 4.079, 13.007], [3.99, 3.637, 15.712], [2.69, 2.744, 14.373], [8.023, 0.89, 15.856], [5.732, 8.728, 12.89]]}, "structure_after_r2SCAN": {"cell_angstrom": [10.5, 10.5, 27.0], "elements": "Si O O O O Si Si O O O Si O Si O O Si Si O Si Si O O O O O O O Si O O Si O O O O O O O Si O Si Si O O Si O Si O O O O Si O O O O Si O O O Si O O Si O O Si O O Si Si Si O O O O Hf O O Hf Hf O O O O O Hf O O O O O Hf O O O Hf O O O O O O Hf O O Hf Hf Hf O O O O O Hf O O Hf Hf Hf O O Hf O O Hf O O O O Hf Hf O O Hf O Hf O Hf Hf O Hf Hf O O In O Li In O O Li", "tags": "11111010010010001101010101001101001111001001101010010010000111100101101111211121121112111212112221221111212212122111111222222121212211222212222211111111", "positions_angstrom": [[7.149, 2.891, 12.15], [7.825, 8.9, 12.215], [2.403, 9.267, 11.196], [7.767, 8.534, 14.682], [8.141, 4.111, 12.536], [1.683, 9.349, 5.727], [9.171, 6.846, 9.37], [3.358, 4.165, 8.323], [4.925, 0.256, 5.485], [8.497, 8.178, 9.924], [9.61, 0.079, 5.912], [5.833, 0.377, 7.952], [4.07, 2.77, 11.276], [0.012, 7.313, 8.604], [5.95, 8.423, 5.155], [5.747, 9.278, 8.222], [8.69, 1.925, 9.757], [0.233, 4.48, 12.133], [7.364, 8.308, 6.0], [6.925, 2.074, 14.882], [2.105, 6.207, 7.571], [10.086, 4.496, 14.49], [8.967, 1.576, 5.734], [5.857, 6.125, 10.621], [4.511, 8.769, 7.276], [5.427, 8.686, 9.68], [7.072, 8.589, 7.583], [4.584, 9.181, 5.682], [8.75, 0.329, 10.213], [3.346, 4.17, 11.558], [1.116, 0.447, 8.032], [5.617, 3.403, 11.882], [8.209, 4.13, 6.424], [3.106, 8.949, 5.004], [6.39, 6.898, 13.297], [2.075, 7.376, 13.105], [7.475, 2.375, 10.688], [3.933, 1.51, 12.279], [8.014, 2.541, 6.656], [8.266, 6.064, 8.324], [7.821, 7.618, 13.338], [0.682, 6.831, 7.199], [0.907, 7.991, 6.121], [10.32, 9.277, 11.503], [4.843, 7.297, 10.315], [1.533, 2.036, 8.017], [8.801, 9.362, 10.975], [8.243, 2.182, 8.228], [1.372, 4.905, 9.728], [2.145, 10.183, 7.039], [6.48, 2.259, 6.248], [1.096, 10.211, 11.161], [10.131, 0.107, 7.469], [10.202, 5.732, 6.543], [7.089, 1.717, 13.288], [7.892, 6.78, 5.83], [8.597, 5.654, 6.774], [3.987, 2.076, 7.057], [8.492, 9.428, 5.592], [9.483, 5.674, 10.425], [0.043, 4.446, 10.506], [3.52, 6.661, 9.618], [9.953, 2.96, 10.069], [5.31, 1.259, 6.689], [0.48, 10.253, 5.033], [3.715, 2.168, 9.762], [3.064, 2.584, 8.255], [1.077, 0.145, 9.608], [4.351, 7.802, 11.84], [2.675, 5.5, 8.89], [3.004, 8.512, 12.456], [9.441, 4.945, 13.095], [8.658, 5.862, 16.339], [1.862, 8.142, 16.25], [1.748, 9.572, 20.126], [6.776, 2.759, 17.866], [8.603, 7.128, 17.857], [9.041, 6.54, 13.141], [8.746, 9.572, 20.125], [3.514, 9.389, 16.62], [1.959, 6.859, 17.863], [3.498, 9.246, 21.939], [9.083, 8.889, 17.193], [0.045, 5.999, 18.149], [3.512, 9.486, 13.677], [1.743, 1.599, 19.925], [-0.021, 4.644, 16.395], [-0.008, 0.757, 18.194], [3.425, 5.599, 18.308], [5.247, 4.32, 20.125], [9.09, 3.462, 17.316], [8.748, 4.324, 20.128], [5.124, 6.715, 17.717], [3.512, 0.257, 18.256], [3.496, 1.553, 21.879], [-0.004, 6.805, 21.889], [3.498, 10.684, 20.408], [5.333, 5.066, 16.494], [6.997, 6.804, 21.884], [1.748, 4.323, 20.123], [1.875, 5.577, 16.124], [5.399, 2.085, 15.49], [1.08, 3.079, 16.816], [5.27, 1.419, 17.63], [-0.001, 3.994, 21.938], [7.114, 0.272, 18.257], [5.246, 8.099, 21.515], [-0.004, 10.686, 20.409], [7.229, 4.402, 16.786], [6.995, 3.994, 21.94], [1.221, 0.791, 12.367], [-0.004, 9.247, 21.938], [8.744, 1.6, 19.928], [3.666, 2.656, 17.453], [1.867, 1.54, 17.611], [4.385, 7.574, 15.859], [3.576, 8.132, 18.21], [8.674, 1.602, 17.834], [2.808, 6.841, 14.868], [8.746, 8.1, 21.515], [8.748, 6.851, 19.931], [3.498, 6.803, 21.887], [5.246, 2.848, 21.514], [5.244, 1.599, 19.928], [-0.004, 1.553, 21.881], [7.378, 9.499, 16.344], [6.995, 9.245, 21.939], [6.714, 7.97, 17.451], [5.244, 6.847, 19.931], [2.368, 0.478, 15.878], [8.747, 2.848, 21.514], [1.746, 8.101, 21.518], [7.407, 3.594, 14.993], [6.996, 5.719, 18.374], [-0.003, 5.438, 20.416], [5.248, 9.57, 20.122], [3.498, 5.437, 20.413], [6.997, 1.552, 21.885], [2.663, 1.025, 13.726], [6.997, 5.436, 20.413], [1.745, 6.851, 19.934], [1.747, 2.848, 21.51], [6.998, 10.686, 20.411], [3.496, 3.994, 21.938], [3.833, 5.295, 14.1], [5.106, 5.438, 12.441], [5.363, 10.187, 16.401], [2.091, 4.174, 12.969], [3.818, 3.782, 15.686], [2.556, 2.844, 14.326], [7.871, 1.057, 15.812], [5.614, 8.742, 13.039]]}, "run_times": ["melt and quench of 2 cells with the learned potential PET-MAD, 64 runs (152 atoms): 3,425 to 6,943 s each on 4 vCPUs (AMD EPYC, Intel Xeon).", "r²SCAN relaxation, 128 runs (152 atoms): 103 to 882 s each on 16 vCPUs (AMD EPYC, Intel Xeon).", "HSE06 single point, 4 runs (152 atoms): 341 to 690 s each on 16 vCPUs (AMD EPYC, Intel Xeon)."]}